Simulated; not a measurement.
{"formula": "Ba2CrNbO6", "space_group": "P6_3/mmc", "property": "Bader charges", "method": {"name": "r²SCAN+U (U = 1 eV on Cr), with Bader's analysis of the density", "program": "our DFT code", "known_error": "In our tests on over 100 crystals, our DFT code's and VASP's mean charges of an element differed by 0.01 e in the median, and by about 0.3 e at most, in perchlorates, where our DFT code's match a calculation with all the electrons."}, "notes": ["A Bader charge is not an oxidation state: in a salt it's usually smaller, and in an alloy it also counts how the atoms share the space.", "Our own script averages the atoms' charges, and gives any maximum of the density on a bond between two like atoms of a non-metal or metalloid to those atoms.", "The remaining notes are on the crystal's structure and ground state.", "In our tests on oxides, the gap in r²SCAN with a U missed measured ones by 0.5 eV on average, and was about as often too wide as too narrow.", "r²SCAN+U can choose the wrong magnetic order, or give one to a crystal that really has none."], "values": {"mean_charges_e": {"Ba": 1.59, "Cr": 1.82, "Nb": 2.82, "O": -1.31}, "mean_basin_volumes_Å3": {"Ba": 21.4, "Cr": 7.7, "Nb": 8.9, "O": 12.6}}, "structure": {"cell": {"a": 5.749, "c": 18.842}, "sites": [["Ba", "2a", 0, 0, 0], ["Ba", "2c", "1/3", "2/3", 0.25], ["Ba", "4f", "1/3", "2/3", 0.6409], ["Cr", "4e", 0, 0, 0.183], ["Nb", "4f", "1/3", "2/3", 0.0644], ["O", "6g", 0.5, 0, 0], ["O", "6h", 0.8496, 0.6992, 0.25], ["O", "12k", 0.1696, 0.3392, 0.1212]], "relaxed_in": "r²SCAN+U (U = 1 eV on Cr)", "starting_structure": "a calculated one from the Materials Project"}, "ground_state": {"method": "r²SCAN+U", "program": "our DFT code", "energy_above_hull_meV_per_atom": 0, "magnetic_order": "antiferromagnetic"}, "run_times": {"this_property": ["Our DFT code, r²SCAN+U single point with Bader charges (80 atoms, 48 k-points, spin-polarised): 4.9 min on 16 vCPUs (AMD EPYC)."]}}